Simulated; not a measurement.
{"formula": "Bi6HfO8(PO4)2", "space_group": "C2", "property": "spin–orbit splittings at the band edges", "method": {"name": "r²SCAN with spin–orbit coupling", "program": "dft", "known_error": "In our tests on 11 semiconductors with no atom heavier than tellurium, r²SCAN's split-off energies were typically 5% under the measured ones (in Carrier and Wei, arXiv:cond-mat/0403409), while its gaps are usually too narrow, and its spin splittings have had only one test against measurement (Sakano et al., arXiv:1205.3005)."}, "notes": ["The bands, and so the gap, were made self-consistent with spin–orbit coupling, with no atom moved.", "Coordinates of k are in the reciprocal axes of the conventional cell.", "The remaining notes are on the crystal's structure and ground state.", "With spin–orbit coupling a gap in r²SCAN is usually too narrow, so it needn't be nearer the real one than the gap without."], "structure": {"cell": {"a": 15.581, "b": 5.458, "c": 11.429, "beta": 132.78}, "sites": [["Bi", "4c", 0.0089, 0, 0.3503], ["Bi", "4c", 0.1654, 0.4974, 0.6786], ["Bi", "4c", 0.1799, 0.5556, 0.0174], ["Hf", "2a", 0, 0.9827, 0], ["P", "4c", 0.1326, 0.4794, 0.2774], ["O", "2b", 0, 0.2493, 0.5], ["O", "2b", 0, 0.7638, 0.5], ["O", "4c", 0.0507, 0.6972, 0.166], ["O", "4c", 0.0683, 0.2427, 0.172], ["O", "4c", 0.1383, 0.4644, 0.4144], ["O", "4c", 0.1465, 0.7367, 0.8189], ["O", "4c", 0.1474, 0.2304, 0.8142], ["O", "4c", 0.1529, 0.9294, 0.058], ["O", "4c", 0.2486, 0.5017, 0.318]], "relaxed_in": "r²SCAN", "starting_structure": "a guess, made by putting other elements into another crystal's structure, and relaxing or resizing it with learned potentials"}, "values": {"r²SCAN_gap_without_the_coupling_eV": 3.4, "r²SCAN_gap_with_the_coupling_eV": 3.05, "valence_top_at": "Γ", "conduction_bottom_at": "near k = (0.92, 0, −0.5)", "valence_spin_splitting_meV": 0, "valence_spin_splitting_coefficient_α_eV_Å": "under 0.05", "conduction_spin_splitting_meV": 28, "conduction_spin_splitting_coefficient_α_eV_Å": 0.38}, "ground_state": {"method": "r²SCAN", "program": "dft", "energy_above_hull_meV_per_atom": 0, "magnetic_order": "none"}, "notes_on_the_results": {"notes": ["Without the coupling, neither edge is a threefold level that lies clear of the other bands, so no split-off energy is given.", "Spins at the valence edge: the band's two branches lie within 1 meV of each other. Near Γ they have no splitting that is linear in k, or one with a coefficient under 0.05 eV Å. The fit gives about 0.041, which is too small to be resolved here.", "Spins at the conduction edge: the band's two branches lie 28 meV apart. The edge lies 0.046 Å⁻¹ from the zone-boundary point k = (1, 0, −0.5), where time reversal makes them meet, and 7.9 meV lower than the band there. Near that point they part by 2αk, with a linear coefficient α of 0.38 eV Å roughly along [1 0 2] and 0.15 across it. The spins point towards the point or away from it, in a radial pattern, one way where k lies roughly along [1 0 1] and the other way where it lies across that. Their component along any one axis makes up at most 72% of their squared length, with each direction of k weighted by its splitting squared. Rashba's pattern makes up 5% of the spins' squared length, with the same weights.", "The remaining notes are on the crystal's structure and ground state.", "Without spin–orbit coupling, a wide gap in r²SCAN of an oxide of Bi is typically within about 10% of the measured edge of absorption."]}, "run_times": {"this_property": ["r²SCAN+SOC single point with band energies (25 atoms, 24 k-points, with a search for the band edges over many further k-points): 1.9 min on 16 vCPUs (AMD EPYC)."]}}